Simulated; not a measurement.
{"formula": "Na3InAs2", "space_group": "P2_1/c", "property": "band gap", "method": {"name": "HSE06, without phonons or spin–orbit coupling, but for the values that name the coupling", "program": "dft", "known_error": "In our tests on 27 semiconductors to which it gave under 1 eV, HSE06 missed the measured gap by 0.2 eV on average."}, "notes": ["In our tests on 16 gaps under 4 eV, HSE06 with the coupling was 0.2 eV narrower than measured on average, and it can be 1 eV narrower in an ionic crystal."], "caution": "The crystal's structure or ground state is in some doubt; see the notes after the results.", "structure": {"cell": {"a": 9.678, "b": 7.517, "c": 15.691, "beta": 92.76}, "sites": [["Na", "4e", 0.0604, 0.0108, 0.3944], ["Na", "4e", 0.1171, 0.1524, 0.046], ["Na", "4e", 0.1783, 0.51, 0.3616], ["Na", "4e", 0.3123, 0.0303, 0.6485], ["Na", "4e", 0.373, 0.1519, 0.2966], ["Na", "4e", 0.4337, 0.5258, 0.6058], ["In", "4e", 0.1374, 0.6516, 0.7089], ["In", "4e", 0.3748, 0.6403, 0.9579], ["As", "4e", 0.093, 0.2117, 0.2255], ["As", "4e", 0.1513, 0.7372, 0.5397], ["As", "4e", 0.3722, 0.2215, 0.4767], ["As", "4e", 0.3776, 0.7406, 0.792]], "relaxed_in": "r²SCAN", "starting_structure": "a measured one from the Crystallography Open Database"}, "values": {"band_gap_eV": 0.84, "gap_type": "direct", "valence_top_at": "Γ", "conduction_bottom_at": "Γ", "least_direct_gap_eV": 0.84, "band_gap_with_spin_orbit_eV": 0.78}, "ground_state": {"method": "r²SCAN", "program": "dft", "energy_above_hull_meV_per_atom": 0, "band_gap_eV": 0.69, "magnetic_order": "none"}, "notes_on_the_results": {"notes": ["The gap with spin–orbit coupling is HSE06's, less the 0.06 eV that the coupling takes from the gap in r²SCAN on this structure.", "The remaining notes are on the crystal's structure and ground state.", "Learned potentials relaxed some other structures of this formula and put them higher, and DFT didn't calculate them, so one may still be lower."]}, "run_times": {"this_property": ["HSE06 single point with band energies (48 atoms, 4 k-points, bands at 5 k-points): 42 s on 32 vCPUs (AMD EPYC).", "r²SCAN+SOC single point with band energies (48 atoms, 18 k-points, with a search for the band edges over many further k-points): 2.0 min on 16 vCPUs (Intel Xeon).", "Together these used 55 vCPU-minutes.", "Of these, the runs added for a study of the band edges with spin–orbit coupling (methods run: r²SCAN+SOC) used 32 vCPU-minutes.", "A calculation may also rest on runs that weren't added for it."]}}